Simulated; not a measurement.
{"formula": "Fe6CoGe", "space_group": "P4/mmm", "property": "relaxed structure and formation energy", "method": {"name": "r²SCAN", "program": "dft", "known_error": "On magnetic metals in our tests, it missed measured formation enthalpies by 0.08 eV per atom and volumes by 2% on average. Its competing phases and elements may have used one too. Put on one zero, their energies agreed within 0.13 meV per atom in nine of ten, but about one magnetic run in fifty ended in another state."}, "notes": ["A learned potential took the relaxation's first steps, and DFT finished it. No distortion of lower symmetry was looked for, except any that an order of spins or orbitals brings, so the crystal may be unstable against one.", "The hull is built from a list of measured and predicted phases of these elements, in the same method. Most of those were relaxed by a learned potential and then loosely by DFT, which in a few left the potential's cell as it was.", "In our tests the cohesive energies of 22 transition metals missed by 0.4 eV per atom on average, and a compound carries its elements' errors in proportion.", "The states at the Fermi level are averaged over about 0.1 eV.", "A label such as Fe1 counts that element's sites, in the structure's order.", "The formation energy is relative to ferromagnetic bcc Fe, ferromagnetic fcc Co (lower in r²SCAN than its usual form) and diamond Ge.", "Our list of phases has no other structure of this formula, so none was compared.", "r²SCAN puts the magnetic metals Cr, Fe and Co too low in energy beside many of their compounds, so one that has been made can seem unstable, most of all where that element is among its competing phases. In our tests, the formation energies of CoSb, Co₂P, Zr₂Co, HfCo₂, FeGe, FeSi and Cr₃Si lay about 0.1 to 0.2 eV per atom above measured ones, but those of Pt's alloys with Cr or Fe (CrPt₃, FePt, FePt₃ and Fe₃Pt) lay about as far below.", "r²SCAN can give a metal moments that are too large, or that the real one lacks, and can choose the wrong order."], "values": {"formation_energy_eV_per_atom": -0.073, "energy_above_hull_meV_per_atom": 31, "cohesive_energy_eV_per_atom": 4.65, "band_gap_eV": 0.0, "states_at_fermi_level_per_eV_per_atom": 0.56, "unenhanced_sommerfeld_coefficient_mJ_per_K2_per_mol_of_atoms": 1.33, "density_g_per_cm3": 8.14, "volume_Å3_per_atom": 11.9, "magnetic_order": "ferromagnetic", "kind_of_order_is_decided_in_this_method": true, "net_moment_μB_per_formula_unit": 17.77, "dimensions_of_bonding": 3, "is_polar": false, "nearest_neighbours_Å": {"Fe–Co": 2.46, "Fe–Fe": 2.46, "Fe–Ge": 2.52}, "neighbours": {"Fe1": "8 Fe at 2.52 Å, 4 Ge at 2.87 Å and 2 Co at 2.88 Å", "Fe2": "8 Fe at 2.46 Å, 4 Co at 2.87 Å and 2 Ge at 2.88 Å", "Fe3": "9 Fe at 2.46 to 2.87 Å, 2 Co at 2.46 Å and 2 Ge at 2.52 Å", "Co": "14 Fe (8 at 2.46, 4 at 2.87 and 2 at 2.88 Å)", "Ge": "14 Fe (8 at 2.52, 4 at 2.87 and 2 at 2.88 Å)"}, "lowest_mixture_of_other_formulas": [{"formula": "Fe3Ge", "space_group": "Pm-3m", "share_of_atoms": 0.458, "formation_energy_eV_per_atom": -0.075, "structure_is_from": "the Materials Project"}, {"formula": "Fe5Co2", "space_group": "R-3m", "share_of_atoms": 0.438, "formation_energy_eV_per_atom": -0.146, "structure_is_from": "Alexandria"}, {"formula": "Fe9Ge", "space_group": "C2/m", "share_of_atoms": 0.104, "formation_energy_eV_per_atom": -0.05, "structure_is_by_analogy": true}], "energy_above_that_mixture_meV_per_atom": 31}, "structure": {"cell": {"a": 4.065, "c": 5.759}, "sites": [["Fe", "1a", 0, 0, 0], ["Fe", "1d", 0.5, 0.5, 0.5], ["Fe", "4i", 0, 0.5, 0.2599], ["Co", "1b", 0, 0, 0.5], ["Ge", "1c", 0.5, 0.5, 0]], "relaxed_in": "r²SCAN", "before_relaxation": {"source": "a calculated one from the Open Quantum Materials Database", "space_group": "P4/mmm", "cell": {"a": 4.012, "c": 5.821}, "sites": [["Fe", "1a", 0, 0, 0], ["Fe", "1d", 0.5, 0.5, 0.5], ["Fe", "4i", 0, 0.5, 0.258], ["Co", "1b", 0, 0, 0.5], ["Ge", "1c", 0.5, 0.5, 0]]}}, "notes_on_the_results": {"notes": ["The relaxed crystal is itself among the listed phases, one from OQMD."]}, "run_times": {"relaxation_and_ground_state": ["The learned potential PET-OMat, first guess at the structure, which DFT may not use (8 atoms): 9 s on 4 vCPUs (AMD EPYC).", "r²SCAN single point, 13 runs: from 7 s (8 atoms, 96 k-points, spin-polarised) to 26 s (16 atoms, 256 k-points, spin-polarised, light settings) on 4 vCPUs (AMD EPYC), summing to 3.6 min.", "r²SCAN single point, 7 runs (16 atoms, spin-polarised): from 9 s (250 k-points, light settings) to 21 s (432 k-points) on 16 vCPUs (AMD EPYC), summing to 1.7 min.", "r²SCAN relaxation, 3 runs (spin-polarised): from 11 s (8 atoms, 392 k-points, 7 steps) to 31 s (16 atoms, 200 k-points, 7 steps) on 16 vCPUs (AMD EPYC), summing to 65 s.", "r²SCAN single point, 4 runs (8 atoms, 490 k-points, spin-polarised, light settings): 52 s to 3.5 min each on 4 vCPUs (AMD EPYC), summing to 8.5 min.", "r²SCAN single point with band energies (8 atoms, 864 k-points, bands at 205 k-points, spin-polarised): 16 s on 16 vCPUs (AMD EPYC).", "Together these used 98 vCPU-minutes."]}}